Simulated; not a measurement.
{"formula": "MnNi2", "space_group": "Pnma", "property": "relaxed structure and formation energy", "method": {"name": "r²SCAN", "program": "dft", "known_error": "On magnetic metals in our tests, it missed measured formation enthalpies by 0.08 eV per atom and volumes by 2% on average. Its competing phases and elements may have used any of our builds. Put on one zero, their energies agreed within 0.13 meV per atom in nine of ten, but about one magnetic run in fifty ended in another state."}, "notes": ["A learned potential took the relaxation's first steps, and DFT finished it. No distortion of lower symmetry was looked for, except any that an order of spins or orbitals brings, so the crystal may be unstable against one.", "The hull is built from a list of measured and predicted phases of these elements, in the same method. Most of those were relaxed by a learned potential and then loosely by DFT, which in a few left the potential's cell as it was.", "In our tests the cohesive energies of 22 transition metals missed by 0.4 eV per atom on average, and a compound carries its elements' errors in proportion.", "The states at the Fermi level are averaged over about 0.1 eV.", "A label such as Ni1 counts that element's sites, in the structure's order.", "The formation energy is relative to antiferromagnetic δ-Mn (lower in r²SCAN than its usual form) and ferromagnetic fcc Ni.", "r²SCAN can give a metal moments that are too large, or that the real one lacks, and can choose the wrong order.", "r²SCAN's large moments on Mn made several metals' volumes over 5% too large in our tests."], "caution": "Some of these results are doubtful; see the notes after them.", "structure": {"cell": {"a": 4.991, "b": 3.721, "c": 7.486}, "sites": [["Mn", "4c", 0.1464, 0.25, 0.0953], ["Ni", "4c", 0.0982, 0.25, 0.7527], ["Ni", "4c", 0.1388, 0.25, 0.4245]], "relaxed_in": "r²SCAN", "before_relaxation": {"source": "a calculated one from the Alexandria database", "space_group": "Pnma", "cell": {"a": 5.066, "b": 3.631, "c": 7.617}, "sites": [["Mn", "4c", 0.1403, 0.25, 0.0942], ["Ni", "4c", 0.1096, 0.25, 0.7537], ["Ni", "4c", 0.1322, 0.25, 0.4214]]}}, "values": {"formation_energy_eV_per_atom": -0.176, "energy_above_hull_meV_per_atom": 56, "cohesive_energy_eV_per_atom": 4.35, "band_gap_eV": 0.0, "states_at_fermi_level_per_eV_per_atom": 0.56, "unenhanced_sommerfeld_coefficient_mJ_per_K2_per_mol_of_atoms": 1.33, "density_g_per_cm3": 8.23, "volume_Å3_per_atom": 11.58, "magnetic_order": "ferromagnetic", "kind_of_order_is_decided_in_this_method": false, "net_moment_μB_per_formula_unit": 5.06, "dimensions_of_bonding": 3, "is_polar": false, "nearest_neighbours_Å": {"Mn–Ni": 2.46, "Ni–Ni": 2.47}, "neighbours": {"Mn": "10 Ni at 2.46 to 2.58 Å and 2 Mn at 2.76 Å [cuboctahedron]", "Ni1": "7 Ni at 2.47 to 2.62 Å and 5 Mn (2 at 2.50, 2 at 2.54 and 1 at 2.58 Å) [cuboctahedron]", "Ni2": "5 Mn at 2.46 to 2.54 Å and 7 Ni at 2.47 to 2.62 Å [cuboctahedron]"}, "lowest_mixture_of_other_formulas": [{"formula": "MnNi3", "space_group": "Pm-3m", "share_of_atoms": 0.667, "formation_energy_eV_per_atom": -0.203, "structure_is_from": "the Materials Project"}, {"formula": "MnNi", "space_group": "Pm-3m", "share_of_atoms": 0.333, "formation_energy_eV_per_atom": -0.292, "structure_is_from": "the Materials Project"}], "energy_above_that_mixture_meV_per_atom": 56}, "notes_on_the_results": {"notes": ["Learned potentials relaxed some other structures of this formula and put them higher, and DFT didn't calculate them. The nearest is in space group Immm, and is estimated to lie about 60 meV per atom higher.", "The relaxed crystal is itself among the listed phases, one built by analogy with a form of MnPd₂.", "The magnetic order is undecided, since the lowest states are too close to rank with confidence."]}, "run_times": {"relaxation_and_ground_state": ["The learned potential PET-OMat, first guess at the structure, which DFT may not use (12 atoms): 7 s on 4 vCPUs (AMD EPYC).", "r²SCAN single point, 2 runs (12 atoms, 105 k-points, spin-polarised): 16 to 19 s each on 4 vCPUs (AMD EPYC).", "r²SCAN single point, 18 runs (spin-polarised): from 11 s (12 atoms, 320 k-points, light settings) to 31 s (24 atoms, 192 k-points, light settings) on 16 vCPUs (AMD EPYC), summing to 5.5 min.", "r²SCAN relaxation, 3 runs (12 atoms, spin-polarised): from 30 s (288 k-points, 8 steps) to 33 s (280 k-points, 6 steps) on 16 vCPUs (AMD EPYC), summing to 94 s.", "r²SCAN single point with band energies (12 atoms, 630 k-points, bands at 294 k-points, spin-polarised): 36 s on 16 vCPUs (AMD EPYC).", "Together these used 2.1 vCPU-hours."]}}